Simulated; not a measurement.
{"fragment": "SiH4", "formula": "SiH4", "covered_by": "Ni*, 18 in the cell, or 15.6 a nm²", "face": "NiSi₂(111)", "about": "Part of a network of reactions for the thermal atomic layer deposition of NiSi2 on itself. The slab was cut from the crystal at rev-vdW-DF2's lattice (a = 5.437 Å), and is 10.9 Å thick, with its lowest 50% of atoms held and Si outermost. In rev-vdW-DF2 it had the lowest surface energy of 18 endings of 9 low-index faces that aren't polar, each in its smallest cell, at chemical potentials midway between those of the film's equilibria with its two neighbouring solids. In rev-vdW-DF2's tests of this slab with Cl, CO and an adatom, a finer k-mesh than the energies' moved an energy of adsorption by up to 0.02 eV (2.5%), a wider cell (where the site was the same) by 0.009 eV (1.1%), and more held layers by 0.01 eV (1.2%), where the percentages are of those energies' mean size.", "method": "Plane-wave PAW DFT in our DFT code. rev-vdW-DF2 made the structures and vibrations, from starts that learned potentials proposed, and r²SCAN+rVV10, optB88-vdW and RPBE are single points on those structures. optB88-vdW is close kin to rev-vdW-DF2, so their agreement shows little. RPBE has no dispersion, so it binds large fragments too weakly, to the slab and to each other. A star marks what is adsorbed. Energies are electronic, with no zero-point energy unless they say so. PET-MAD ran with D3 dispersion. The slab is Ni36Si72, with its lowest 54 atoms held, in a cell of 1.15 nm² by 27.5 Å, with a dipole correction. Its k-mesh is 2×2 shifted for structures and 3×3 shifted for energies, which are extrapolated from a Gaussian smearing of 0.2 eV. Each energy had a search for lower electronic states. rev-vdW-DF2's also tested for a magnet, and the other methods have spin only where it found one. But r²SCAN+rVV10, which favours magnets, was tried with spin on this layer in any case. In a bond or a structure the slab's atoms are marked (s) and the layer's (l), and z is from the slab's highest atom under the layer alone. Atoms count as bonded within 1.22 times the sum of their covalent radii plus 0.1 Å, and hollows of different stacking aren't told apart. Wavenumbers are with the slab held still, so by the reduced mass the stretch of a bond to one of its atoms is too low, by up to about half where that atom is much the lighter. The layer is held still too, so the stretch of a heavy atom's bond to one of its light atoms can be several times too low. The layer serves as the surface. Its atoms stay near their places in the lowest arrangement found in which all touch the slab, and none of the slab's moves by over about 1.8 Å. Each energy is taken against that layer alone. Whatever the equation names is added to the whole layer. Whether such a layer would form, or last at a process's temperature, isn't tested here.", "the_layer_alone_in_rev-vdW-DF2": {"copies_by_their_bonds": {"Ni to 3 Ni and 4 Si": 9, "Ni to 1 Ni and 3 Si": 9}, "contacts_of_bonding_length_between_copies": {"Ni–Ni": 27}, "it_rebuilds_the_face": "It moves atoms of the slab by up to about 1.4 Å."}, "known_errors": ["Against 9 binding energies of H, O and small molecules on Ru, Rh and Ir, derived from measurements, the mean absolute error was 0.33 eV (29% of the mean size) in rev-vdW-DF2, 0.49 (43%) in r²SCAN+rVV10, 0.33 (29%) in optB88-vdW and 0.29 (25%) in RPBE. In rev-vdW-DF2, all of them were too strong. RPBE's error is mostly that of NH₃ and two alkanes, which it binds too weakly or not at all. In rev-vdW-DF2, 7 differences between them of over 0.2 eV (0.61 on average) were 25% off, and 100% had the right sign. So rev-vdW-DF2 missed our pass mark (0.2 eV and 25%, with differences under 50% off and 85% right in sign). Trends between faces are barely tested. No measured case had a halogen, a precursor or a large ligand, or was on Mo or a compound.", "That check is of clean faces. Among spectators only two values were checked, water's binding among O on Ru and CO's barrier to burning among O on Rh (with 0.44 of a layer, against the measured 0.5), and the mean absolute error was 0.18 eV (20% of the mean size) in rev-vdW-DF2, 0.33 (37%) in r²SCAN+rVV10, 0.18 (21%) in optB88-vdW and 0.27 (30%) in RPBE. These are too few for a pass.", "A lower arrangement may exist. A fragment that is no step's reactant has seldom had such a start.", "Of 161 random states and tops on covered faces, a search twice as long from another seed found one lower by over 0.1 eV for 29 (18%), by 1.12 eV at most, and only a higher one for 25. It found one for 1 of the 2 that had none.", "In 14 random cases with no spin in the narrower cells, VASP's r²SCAN+rVV10 gave the saddles' heights over their two ends within 0.008 eV of this program's on average (1.0% of their mean size), and 0.04 eV at worst."], "search": "The learned potential PET-MAD relaxed 32 starts, and then 16 changes to the lowest. The starts brought the free molecule down onto the layer, and as that could bond its centre to the surface, 24 more were docked. Another learned potential relaxed the lowest again, with more starts. DFT relaxed 3 of the proposed structures.", "reaction": "SiH4(g) → SiH4*", "its_energy_eV": {"covered": {"rev-vdW-DF2": -1.58, "r²SCAN+rVV10": -2.01, "optB88-vdW": -1.27, "RPBE": -0.92, "range": "1.09 eV, 75% of their mean size (0.74 eV without RPBE)", "signs": "agree"}, "clean": {"rev-vdW-DF2": -0.21, "r²SCAN+rVV10": -0.2, "optB88-vdW": -0.26, "RPBE": 0.09}}, "rise_from_the_clean_face_eV": {"rev-vdW-DF2": -1.38, "r²SCAN+rVV10": -1.81, "optB88-vdW": -1.02, "RPBE": -1.01, "range": "0.80 eV, 61% of their mean size (0.79 eV without RPBE)", "signs": "agree"}, "in_rev-vdW-DF2": {"bonded": "Si to 4 Ni; H to 1 Ni (×3)", "bonded_on_the_clean_face": "no bond to the slab", "bonds_to_the_slab_Å": {"Si1–Ni(l)": [2.4, 2.4, 2.4, 2.55], "H2–Ni(l)": [1.54], "H3–Ni(l)": [1.55], "H5–Ni(l)": [1.54]}, "own_bonds_Å": {"Si1–H2": 1.76, "Si1–H3": 1.76, "Si1–H4": 1.5, "Si1–H5": 1.76}, "bader_charge_e": -0.0, "bader_charges_e": {"Si1": 1.79, "H2": -0.4, "H3": -0.41, "H4": -0.58, "H5": -0.4}, "work_function_eV": {"the_layer_alone": 4.96, "with_it": 4.94}, "wavenumbers_cm-1": "139 143 235 271 279 324 590 592 844 964 972 1687 1725 1729 2057", "structure_Å": "Si1 0.00 0.00 1.84; H2 -1.49 -0.89 2.14; H3 1.50 -0.86 2.14; H4 -0.01 0.01 3.35; H5 0.01 1.74 2.14; Ni(l) 0.00 0.00 -0.70; Ni(l) 0.00 2.07 0.63; Ni(l) -1.79 -1.04 0.63; Ni(l) 1.80 -1.04 0.63"}, "notes": ["SiH4* is bound differently on the clean face (no bond to the slab), so the two faces' values are of unlike states."], "run_times": ["a search for a fragment's layers with the learned potential PET-MAD (135 atoms): 3,081 s on 16 vCPUs (AMD EPYC).", "anneals by molecular dynamics, and relaxations with a learned potential, and not DFT (126 atoms): 50 s on one shared H100.", "relaxations with a learned potential, and not DFT, 2 runs (126 to 131 atoms): 1 to 6 s each on one shared H100.", "rev-vdW-DF2 relaxation of a slab in our DFT code, 6 runs (126 to 131 atoms): 169 to 724 s each on 16 vCPUs (AMD EPYC, Intel Xeon).", "rev-vdW-DF2 single point on a slab in our DFT code, with a search for lower electronic states, 4 runs (126 to 131 atoms): 46 to 551 s each on 16 vCPUs (AMD EPYC, Intel Xeon).", "a search for a fragment's poses with the learned potential PET-MAD (131 atoms): 448 s on 16 vCPUs (AMD EPYC).", "r²SCAN+rVV10 single point on a slab in our DFT code, with a search for lower electronic states, 2 runs (126 to 131 atoms): 280 to 542 s each on 16 vCPUs (AMD EPYC).", "optB88-vdW single point on a slab in our DFT code, with a search for lower electronic states, 2 runs (126 to 131 atoms): 78 to 235 s each on 16 vCPUs (AMD EPYC, Intel Xeon).", "RPBE single point on a slab in our DFT code, with a search for lower electronic states, 2 runs (126 to 131 atoms): 48 to 69 s each on 16 vCPUs (AMD EPYC).", "r²SCAN+rVV10 single point on a slab in our DFT code, with a search for lower electronic states, 2 runs (126 to 131 atoms): 407 to 489 s each on 32 vCPUs (AMD EPYC, Intel Xeon).", "rev-vdW-DF2 force constants of an adsorbate by finite differences in our DFT code (131 atoms): 726 s on 16 vCPUs (Intel Xeon)."]}